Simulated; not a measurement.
{"material": "amorphous Hf₅₈Zr₄₂ oxide", "family": "amorphous high-κ oxides", "design": {"base": "Hf", "second": "Zr", "second_percent": 42, "third": null, "third_percent": 0, "fourth": null, "fourth_percent": 0, "nitrogen": 0}, "nominal_atomic_percent": {"Hf": 19.33, "O": 66.67, "Zr": 14.0}, "method": "One cell of this glass, which learned potentials quenched from the melt and DFT then relaxed. One cell's values scatter about the glass's. Springs kept the hot anions from pairing. So fast a quench leaves more disorder than a real glass has, and the composition may really crystallise or unmix. VASP then calculated the cells in r²SCAN+rVV10 at one k-point, without spin. A cell counts as relaxed if no force is over 0.15 eV/Å. A learned potential proposes how the ions follow a strain or a field, and directions in which it slides are pinned. That can leave one cell's modulus a fifth too high. The moduli are Voigt's averages, an upper bound. Neighbours are counted within 1.32 times the cation's usual distance to its three nearest anions, and their means are over the cations. The mean bond length averages each kind of bond's median. The formation energy is from the elements' crystals and molecules, whose runs had their own cutoff and k-meshes, with no correction. The electrons' responses are plain r²SCAN's. The spectrum is of independent electrons on a finer mesh, with the empty bands raised by HSE06's shift. Tauc's line is fitted where α is 30,000 to 200,000 per cm, and no gap is given where it ends well below the cells' lowest transitions. The index is at 633 nm, from ε∞ in a finite field, with that spectrum's dispersion.", "check_against_measurements": {"summary": "Against measurements on dense films and bulk glasses of oxides and oxynitrides, this method's mean error, and its root-mean-square error in a change, were: density 1% low and 5% (45 cases); Young's modulus 18% low and 21% (29 cases); index 1% high and 3% (34 cases); dielectric constant κ 3% low and 37% (76 cases); Tauc gap 13% low and 23% (31 cases, and 1 with no value). Over amorphous materials of all sorts, they were 1% high and 2% for 50 bond lengths, and 1% high and 13% for 53 coordination numbers. No formation energy or thermal conductivity was compared.", "properties": {"density": {"bar": "met", "least_change_taken_as_resolved": "12%"}, "Young's modulus": {"bar": "missed, with an error in a change of 21% (23% among films), against a bar of 11% and 64% for predicting no change", "least_change_taken_as_resolved": "26%"}, "refractive index": {"bar": "missed, with an error in a change of 4.1% among films, against a bar of 3.5% and 19% for predicting no change", "least_change_taken_as_resolved": "7%"}, "dielectric constant κ": {"bar": "missed, with an error in a change of 37% (45% among films), against a bar of 15% and 90% for predicting no change", "least_change_taken_as_resolved": "57%"}, "Tauc gap": {"bar": "missed, with an error in a change of 23%, against a bar of 9% and 39% for predicting no change", "least_change_taken_as_resolved": "26%"}, "mean bond length": {"bar": "missed, with an error in a change of 2.7% among films, against a bar of 2% and 22% for predicting no change", "least_change_taken_as_resolved": "4%"}, "mean coordination number": {"bar": "missed, with an error in a change of 13% (15% among films), against a bar of 10% and 69% for predicting no change", "least_change_taken_as_resolved": "17%"}}}, "known_limit": "In the comparison with measurements, five of nine films with much La or Zr had a calculated κ of 1.6 to 1.8 times the measured one, though two of LaLuO₃ had a third too little. So a rise in κ that comes from adding either may not be real.", "atoms_in_the_cell": {"Hf": 19, "O": 66, "Zr": 14}, "density_g_per_cm3": 8.436, "youngs_modulus_gpa": 180.044, "mean_coordination": 6.939, "mean_bond_length_angstrom": 2.154, "formation_energy_ev_per_atom": -3.723, "static_dielectric_constant": 27.481, "refractive_index": 2.219, "tauc_gap_ev": 4.996, "bulk_modulus_gpa": 160.372, "shear_modulus_gpa": 68.568, "electronic_dielectric_constant": 4.766, "hse06_gap_between_levels_at_gamma_ev": 4.753, "failures": [], "structure_from_the_learned_potential": {"cubic_cell_side_angstrom": 10.429, "positions_angstrom": {"Hf": [[6.95, 6.414, 8.24], [5.192, 8.197, 6.27], [9.965, 7.527, 8.665], [3.211, 3.034, 9.1], [9.847, 0.149, 3.215], [7.043, 9.426, 9.692], [4.606, 3.02, 3.792], [2.846, 5.965, 7.087], [3.184, 0.028, 3.659], [3.361, 7.348, 2.904], [8.542, 7.848, 5.56], [8.672, 2.97, 5.001], [6.44, 5.955, 3.687], [0.642, 9.762, 0.355], [8.682, 7.6, 1.314], [5.783, 4.131, 6.612], [8.899, 4.338, 2.11], [3.763, 0.292, 0.482], [6.203, 0.856, 5.774]], "O": [[5.042, 10.188, 6.976], [10.243, 6.95, 4.865], [6.829, 9.282, 5.303], [2.151, 1.935, 0.141], [8.087, 7.109, 9.737], [2.595, 6.03, 9.064], [4.046, 1.165, 9.111], [8.874, 6.39, 7.318], [0.105, 0.617, 9.188], [6.885, 6.673, 5.805], [5.197, 3.211, 9.969], [1.921, 5.939, 2.543], [3.479, 8.128, 7.568], [5.063, 4.786, 4.771], [8.193, 2.967, 0.605], [1.112, 10.042, 6.948], [8.254, 4.159, 6.459], [2.577, 3.623, 3.832], [5.904, 3.328, 2.249], [7.914, 10.377, 2.804], [9.026, 2.811, 8.548], [3.788, 4.051, 7.29], [1.138, 3.522, 8.828], [0.474, 3.788, 1.201], [3.723, 1.737, 2.275], [2.47, 9.599, 9.656], [10.247, 5.545, 9.311], [9.11, 8.905, 7.289], [6.47, 0.848, 0.3], [5.456, 6.383, 9.867], [3.219, 9.524, 5.513], [5.959, 2.251, 7.361], [1.291, 4.605, 6.251], [6.391, 2.768, 4.972], [8.742, 2.224, 3.049], [2.618, 6.675, 5.094], [1.318, 1.198, 3.913], [10.338, 2.298, 6.223], [0.635, 7.699, 10.385], [8.203, 1.106, 5.825], [10.334, 3.858, 3.943], [10.402, 1.16, 1.389], [10.078, 8.982, 2.089], [4.963, 6.225, 7.158], [4.973, 9.298, 10.057], [4.778, 5.863, 2.444], [7.81, 7.588, 3.454], [5.083, 7.7, 4.176], [9.904, 6.027, 1.793], [7.286, 5.618, 1.621], [6.385, 8.341, 8.023], [7.942, 4.643, 3.878], [3.761, 1.66, 5.065], [2.119, 10.402, 1.718], [6.877, 8.572, 1.234], [4.334, 9.307, 2.329], [1.996, 8.72, 3.591], [9.921, 9.508, 4.915], [7.736, 0.522, 8.496], [3.023, 7.321, 0.89], [5.642, 0.682, 3.664], [1.038, 7.223, 7.258], [9.071, 9.205, 10.211], [3.17, 4.409, 0.504], [6.766, 4.45, 8.436], [2.45, 1.845, 7.357]], "Zr": [[1.304, 8.507, 5.579], [1.849, 2.583, 5.617], [3.095, 10.364, 7.67], [1.449, 5.746, 0.455], [10.35, 2.451, 10.058], [9.973, 4.446, 7.607], [1.013, 5.48, 4.228], [3.894, 7.655, 9.576], [9.606, 0.493, 7.305], [7.08, 1.69, 2.012], [6.304, 9.138, 3.122], [6.965, 2.382, 9.13], [1.734, 2.365, 2.122], [5.264, 4.847, 0.741]]}}, "structure_relaxed_by_dft": {"cubic_cell_side_angstrom": 10.406, "positions_angstrom": {"Hf": [[6.921, 6.388, 8.276], [5.192, 8.166, 6.25], [9.951, 7.516, 8.635], [3.202, 3.04, 9.067], [9.831, 0.168, 3.214], [7.036, 9.373, 9.662], [4.589, 3.036, 3.779], [2.856, 5.943, 7.064], [3.188, 0.04, 3.642], [3.35, 7.327, 2.901], [8.517, 7.834, 5.554], [8.64, 2.969, 4.983], [6.421, 5.94, 3.677], [0.667, 9.744, 0.37], [8.682, 7.612, 1.341], [5.84, 4.126, 6.583], [8.865, 4.321, 2.093], [3.8, 0.307, 0.467], [6.183, 0.847, 5.762]], "O": [[5.034, 10.155, 6.965], [10.217, 6.938, 4.863], [6.818, 9.255, 5.286], [2.147, 1.914, 0.119], [8.065, 7.144, 9.732], [2.588, 5.993, 9.039], [4.06, 1.169, 9.069], [8.84, 6.374, 7.306], [0.121, 0.59, 9.167], [6.865, 6.639, 5.755], [5.161, 3.199, 9.959], [1.908, 5.926, 2.535], [3.473, 8.096, 7.532], [5.063, 4.783, 4.78], [8.165, 2.924, 0.594], [1.116, 10.056, 6.894], [8.16, 4.143, 6.454], [2.57, 3.632, 3.828], [5.905, 3.331, 2.252], [7.902, 10.353, 2.775], [9.005, 2.763, 8.509], [3.802, 4.043, 7.28], [1.119, 3.526, 8.81], [0.448, 3.776, 1.194], [3.732, 1.746, 2.266], [2.486, 9.568, 9.635], [10.189, 5.533, 9.298], [9.108, 8.894, 7.282], [6.388, 0.826, 0.317], [5.429, 6.383, 9.857], [3.225, 9.51, 5.491], [5.964, 2.25, 7.33], [1.287, 4.602, 6.248], [6.38, 2.758, 4.942], [8.72, 2.225, 3.042], [2.618, 6.659, 5.074], [1.319, 1.206, 3.906], [10.303, 2.331, 6.21], [0.625, 7.687, 10.359], [8.186, 1.1, 5.803], [10.31, 3.85, 3.937], [10.394, 1.158, 1.399], [10.084, 8.966, 2.106], [4.976, 6.207, 7.159], [4.971, 9.262, 9.996], [4.738, 5.819, 2.453], [7.808, 7.571, 3.44], [5.075, 7.671, 4.157], [9.873, 6.014, 1.793], [7.253, 5.591, 1.608], [6.413, 8.316, 7.971], [7.931, 4.637, 3.87], [3.766, 1.668, 5.053], [2.14, 10.4, 1.717], [6.849, 8.539, 1.237], [4.329, 9.284, 2.312], [1.993, 8.713, 3.577], [9.886, 9.486, 4.901], [7.705, 0.506, 8.486], [2.996, 7.309, 0.895], [5.624, 0.668, 3.661], [1.046, 7.212, 7.246], [9.05, 9.223, 10.237], [3.136, 4.378, 0.522], [6.767, 4.423, 8.477], [2.438, 1.854, 7.352]], "Zr": [[1.303, 8.491, 5.559], [1.849, 2.583, 5.605], [3.091, 10.343, 7.646], [1.429, 5.722, 0.458], [10.332, 2.424, 10.029], [9.932, 4.435, 7.591], [1.008, 5.471, 4.219], [3.844, 7.647, 9.558], [9.586, 0.516, 7.289], [7.053, 1.672, 2.006], [6.29, 9.113, 3.108], [6.932, 2.358, 9.12], [1.745, 2.374, 2.1], [5.256, 4.839, 0.745]]}}, "run_times": ["melt and quench on the learned potential PET-MAD-S 1.6, 6 runs (99 to 102 atoms): 8,574 to 9,291 s each on 4 vCPUs (AMD EPYC).", "r²SCAN+rVV10 relaxation in VASP, 6 runs (99 to 102 atoms): 286 to 552 s each on 16 vCPUs (AMD EPYC, Intel Xeon).", "r²SCAN response to a field in VASP, 4 runs (99 to 102 atoms): 1,905 to 2,438 s each on 16 vCPUs (AMD EPYC).", "r²SCAN+rVV10 force constants in VASP, 4 runs (99 to 102 atoms): 473 to 1,172 s each on 16 vCPUs (AMD EPYC, Intel Xeon).", "r²SCAN+rVV10 elastic constants in VASP, 6 runs (99 to 102 atoms): 878 to 1,940 s each on 16 vCPUs (AMD EPYC, Intel Xeon).", "HSE06 levels in VASP, 4 runs (99 to 102 atoms): 222 to 443 s each on 16 vCPUs (AMD EPYC).", "r²SCAN optical spectrum in VASP, 4 runs (99 to 102 atoms): 551 to 805 s each on 16 vCPUs (AMD EPYC, Intel Xeon)."]}